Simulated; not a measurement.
{"formula": "Cs2NaAl3F12", "space_group": "R-3m", "property": "lattice thermal conductivity", "of": {"temperature_K": 300}, "method": {"name": "harmonic phonons by finite displacements in r²SCAN", "program": "Our DFT code for the forces and phonopy 4.13 for the interpolation, with our own scripts for the force constants and sums", "known_error": "In our tests of r²SCAN, 11 of 136 crystals with a measured structure had an imaginary mode, and in 7 crystals whose lowest mode was at 20i to 73i cm⁻¹, VASP's lay within 9 cm⁻¹ of it."}, "notes": ["Wavevectors q are in the reciprocal axes of the conventional cell.", "The remaining notes are on the crystal's structure and ground state.", "The gap of a halide in r²SCAN is typically 25 to 35% too narrow, by our tests."], "structure": {"cell": {"a": 7.026, "c": 18.229}, "sites": [["Cs", "6c", 0, 0, 0.3785], ["Na", "3a", 0, 0, 0], ["Al", "9d", 0.5, 0, 0.5], ["F", "18h", 0.1251, 0.8749, 0.173], ["F", "18h", 0.1545, 0.8455, 0.9295]], "relaxed_in": "r²SCAN", "starting_structure": "a measured one from the Crystallography Open Database"}, "values": {"conductivity_W_per_m_K": null}, "ground_state": {"method": "r²SCAN", "program": "our DFT code", "energy_above_hull_meV_per_atom": 0, "magnetic_order": "none"}, "notes_on_the_results": {"notes": ["No conductivity was calculated, since the Boltzmann equation needs every phonon to be real.", "There are imaginary modes at 1 of the 4 wavevectors that were calculated. The lowest calculated mode is 12i cm⁻¹ at q = (0, 0, 3/2). It has 64% of its kinetic energy on Cs and 35% on F, and moves the atoms mostly perpendicular to c. Cs moves furthest. So the crystal would probably distort at 0 K, unless zero-point motion prevents it. Heat can make such a structure stable, which harmonic phonons can't show."]}, "run_times": {"this_property": ["Our DFT code, r²SCAN single point, 17 runs (18 atoms, 4×4×4 k-mesh): 10 to 28 s each on 4 vCPUs (AMD EPYC), summing to 6.4 min.", "Our DFT code, r²SCAN single point, 40 runs (36 atoms, 32 k-points): 11 to 20 s each on 16 vCPUs (AMD EPYC), summing to 10 min.", "Our DFT code, r²SCAN DFPT permittivity and Born charges with their ground state (18 atoms, 50 k-points, further k-points of its own for the field's response): 10 s on 16 vCPUs (AMD EPYC).", "phonopy, phonon spectrum and thermal properties from given force constants (18 atoms): 11 s on 4 vCPUs (Intel Xeon).", "phonopy, phonon density of states from given force constants (18 atoms): 7 s on 4 vCPUs (Intel Xeon).", "Together these used 3.3 vCPU-hours."]}}